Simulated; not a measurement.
{"what": "The least recoil energy that knocks F off a surface, as in sputtering and in the ion step of plasma atomic layer etching", "surface": "α-quartz SiO₂(0001) with 9.7 F per nm²", "kick": "It's given to the F atom, along the outward normal.", "series": "Other records change the material, its ending, the modifier, its coverage, the kicked atoms or the angle.", "method": "Born–Oppenheimer molecular dynamics in plane-wave PAW DFT, with r²SCAN in VASP, a cutoff of 400 eV and no dipole correction. It has Γ alone, Gaussian smearing of 0.08 eV, whose free energy it follows, and the PAW files F, H, O and Si.", "search": "The kicked atoms are given one common velocity, and the rest start still, at 0 K. Velocity Verlet moves them on VASP's forces, with no thermostat and a time step that keeps each move under about 0.1 Å. As bonds stretch, the electrons are solved again from spin-polarised starts, and a lower state is taken. A trial near the threshold then goes back to about where that state became the lower. The energy that it still gains is added to the outward motion of the kicked atoms and their ligands. A trial ends once the leading atom has turned back, or has come clear, with whatever it carries, by 2.5 Å more than the covalent radii's sum and at least 4 Å, or by 0.8 Å less once it's over the whole slab and pulled by under 0.2 eV/Å. One that does neither in 1.6 ps or 700 steps, or that nears the slab's next image, counts as not leaving. One that is clear counts as leaving if it has energy to spare. That is its kinetic energy along the normal, less the binding that remains and the numerical drift of the total energy, of which a hot molecule, or one with atoms that weren't kicked, is charged only its rise's share. The binding comes from the slab and the fragment calculated apart, each neutral and as it stands. Kicks are tried until one that takes it off and one that doesn't lie within 6%. That assumes that a stronger kick never does less, which can fail where the atom runs into others or can take them with it. Where that seemed likely, a weaker kick was tried too.", "limits": "This is one site and one direction, and counts only the first flight. What leaves is taken to be neutral, and the electrons stay in their lowest state that was found. Their total spin is free to change, which a real flight may be too quick for, and would then cost more. There are no vibrations, which would spread the threshold, and no spin–orbit coupling, which would lower it for a heavy open-shell atom. It isn't the ion energy at which sputtering begins, since an ion passes on only part of its energy, and that has to be turned outwards.", "check_against_measurements": "Three thresholds in r²SCAN were checked against electron-beam damage. A threshold's largest part is the energy to free an atom, which was checked by 24 elements' cohesive energies, without zero-point or spin–orbit terms. In r²SCAN those are a mean of 0.36 eV (6%) off, and the differences between elements 0.51 eV (25%), of which 94% have the right sign. The three thresholds meet the marks that were set beforehand, and those differences miss theirs, of 20%. Neither check has a surface of this sort, so it's unchecked.", "slab": "F₁₄H₁₄O₇₀Si₃₅, over 144 Å². The slab was cut from the bulk crystal, with five planes of Si. Its lowest layers are held at the bulk's places, and their cut bonds are capped with OH. Its top was annealed with the learned potential PET-MAD-S 1.6, and r²SCAN+rVV10 then chose among several forms. Its highest filled level lies at its back. Its lattice is r²SCAN+rVV10's, from our DFT code. Its free atoms were relaxed in r²SCAN in VASP, to a largest force of 0.03 eV/Å.", "threshold_in_r²SCAN": {"eV": 8.48, "between_eV": [8.228, 8.681], "found": "where the spare energy vanishes, by interpolation", "the_F_leaves_just_above_it_as": "F", "ratio_to_the_frozen_removal_energy": 1.21}, "the_kicked_atoms": {"about": "In r²SCAN, before the kick. Bonds are judged by distance, up to 1.25 times the covalent radii's sum, but none is counted between a compound's cations, and only one for an H on a non-metal. Bader's charges scatter by about 0.1 e between like atoms.", "kicked_mass_Da": 19.0, "depth_of_the_F_under_the_highest_atom_Å": 0.0, "bonds_to_the_rest_Å": {"F–Si": [1.57]}, "Bader_charges_e": {"the_kicked_F": -0.82, "mean_of_the_atoms_that_hold_it": {"Si": 3.26}}, "the_slab's_gap_on_these_k_points_eV": 6.63}, "frozen_removal_energy": {"about": "The energy to take the kicked atoms far away with every atom frozen, theirs and the slab's, as single points on the r²SCAN structure. The slab and the free atoms are each neutral, and each the lowest that a few starting spins led to. The other methods start from r²SCAN's electronic states, and only rVV10 has long-range dispersion. Nothing relaxes, so it's more than a desorption energy.", "eV": {"r²SCAN": 7.01, "r²SCAN+rVV10": 7.05, "PBEsol": 7.32, "RPBE": 6.68, "HSE06": 6.87}, "the_methods": "agree that it costs energy", "spread_eV": 0.64, "spread_%_of_r²SCAN's": 9.2, "moments_in_r²SCAN_μB": {"free F": 1, "the slab that is left": 1.0}}, "trials_in_r²SCAN": [{"kick_eV": 8.228, "outcome": "F comes clear, but would fall back", "after_fs": 95, "steps_calculated": 50, "highest_rise_Å": 3.16, "kinetic_energy_along_the_normal_eV": 0.15, "binding_that_remains_eV": 0.31, "spare_eV": -0.26, "gained_by_changes_of_spin_state_eV": 0.03, "drift_of_the_total_energy_%_of_the_kick": 1.2}, {"kick_eV": 8.681, "outcome": "F leaves", "after_fs": 72, "steps_calculated": 45, "highest_rise_Å": 3.28, "kinetic_energy_along_the_normal_eV": 0.74, "binding_that_remains_eV": 0.43, "spare_eV": 0.21, "gained_by_changes_of_spin_state_eV": 0.02, "drift_of_the_total_energy_%_of_the_kick": 1.1}, {"kick_eV": 10.11, "outcome": "F leaves", "after_fs": 50, "steps_calculated": 37, "highest_rise_Å": 3.23, "kinetic_energy_along_the_normal_eV": 2.42, "binding_that_remains_eV": 0.3, "spare_eV": 2.03, "gained_by_changes_of_spin_state_eV": 0.26, "drift_of_the_total_energy_%_of_the_kick": 0.9}], "the_slowest_flight_that_left": {"about": "In r²SCAN, after the kick of 8.681 eV. The rise, the kinetic energy and the pull are along the normal, for the centre of mass of the kicked atoms with any ligands that hung on them, less any that have broken away. Their moment is that within the PAW spheres, which hold only part of it.", "columns": ["fs", "rise_Å", "kinetic_energy_eV", "the_cell's_potential_energy_eV", "pull_back_eV_per_Å", "moment_μB"], "rows": [[5.97, 0.53, 6.77, 1.85, 5.0, 0.0], [13.07, 1.06, 4.28, 4.02, 4.26, 0.0], [22.09, 1.58, 2.43, 5.67, 2.68, 0.36], [33.62, 2.08, 1.46, 6.52, 1.27, 0.58], [47.55, 2.56, 1.02, 6.91, 0.61, 0.64], [63.38, 3.04, 0.8, 7.28, 0.33, 0.62]], "hardest_pull_eV_per_Å": 5.0, "at_a_rise_of_Å": 0.53, "as_F_comes_clear": {"angle_from_the_normal_deg": 29, "kinetic_energy_of_its_sideways_motion_eV": 0.22, "kinetic_energy_of_the_slab_eV": 0.42, "largest_move_of_an_atom_of_the_slab_Å": 0.58}}, "least_energy_of_a_particle_that_could_give_the_kick": {"about": "By the kinematics of one elastic head-on collision, from the r²SCAN threshold. They hold only for one direct hit from behind the atom, as by an electron that has crossed a thin foil, and aren't thresholds for a plasma's ions.", "an_ion_eV": {"He": 14.7, "Ne": 8.49, "Ar": 9.71, "Kr": 14.1, "Xe": 19.2}, "an_electron_keV": 68.8}, "tests_of_the_method": {"The frozen removal energy in r²SCAN on a shifted 2×2 mesh": {"eV": 7.01, "difference_eV": 0.0, "difference_%": 0.0}, "The frozen removal energy in r²SCAN with harder or semicore PAW files at 600 eV": {"eV": 7.04, "difference_eV": 0.03, "difference_%": 0.5}}, "structure": {"about": "In Å, with atoms counted from 0.", "cell": [[12.878, 0.0, 0.0], [-6.439, 11.153, 0.0], [0.0, 0.0, 23.5]], "symbols": ["Si", "Si", "Si", "Si", "Si", "Si", "Si", "O", "O", "O", "O", "O", "O", "O", "O", "O", "O", "O", "O", "O", "O", "Si", "Si", "Si", "Si", "Si", "Si", "Si", "O", "O", "O", "O", "O", "O", "O", "O", "O", "O", "O", "O", "O", "O", "Si", "Si", "Si", "Si", "Si", "Si", "Si", "O", "O", "O", "O", "O", "O", "O", "O", "O", "O", "O", "O", "O", "O", "Si", "Si", "Si", "Si", "Si", "Si", "Si", "O", "O", "O", "O", "O", "O", "O", "O", "O", "O", "O", "O", "O", "O", "Si", "Si", "Si", "Si", "Si", "Si", "Si", "O", "O", "O", "O", "O", "O", "O", "O", "O", "O", "O", "O", "O", "O", "H", "H", "H", "H", "H", "H", "H", "H", "H", "H", "H", "H", "H", "H", "F", "F", "F", "F", "F", "F", "F", "F", "F", "F", "F", "F", "F", "F"], "positions": [[-0.493, 2.562, 3.098], [-1.413, 7.342, 3.098], [4.106, 0.968, 3.098], [3.186, 5.748, 3.098], [2.267, 10.528, 3.098], [7.786, 4.155, 3.098], [6.866, 8.935, 3.098], [0.478, 3.7, 3.697], [-0.442, 8.48, 3.697], [5.077, 2.107, 3.697], [4.157, 6.887, 3.697], [9.677, 0.514, 3.697], [8.757, 5.293, 3.697], [-5.042, 10.073, 3.697], [-2.709, 11.097, 4.291], [2.81, 4.724, 4.291], [1.891, 9.504, 4.291], [7.41, 3.131, 4.291], [6.49, 7.911, 4.291], [-0.869, 1.538, 4.291], [-1.789, 6.317, 4.291], [-3.974, 10.299, 4.89], [1.545, 3.926, 4.89], [0.625, 8.706, 4.89], [6.144, 2.333, 4.89], [5.224, 7.113, 4.89], [10.744, 0.739, 4.89], [-3.054, 5.519, 4.89], [2.036, 2.522, 5.51], [1.113, 7.302, 5.511], [6.633, 0.928, 5.51], [5.71, 5.707, 5.51], [4.793, 10.488, 5.51], [10.312, 4.114, 5.509], [-3.488, 8.894, 5.51], [-4.667, 11.143, 6.086], [0.852, 4.77, 6.086], [-0.069, 9.55, 6.085], [5.45, 3.176, 6.086], [4.531, 7.957, 6.086], [10.05, 1.582, 6.086], [9.128, 6.362, 6.085], [1.723, 1.478, 6.703], [0.802, 6.257, 6.705], [-0.118, 11.037, 6.704], [5.4, 4.664, 6.704], [4.481, 9.444, 6.704], [10.0, 3.07, 6.703], [-3.799, 7.85, 6.704], [0.267, 1.738, 7.341], [-0.653, 6.517, 7.346], [4.866, 0.145, 7.345], [3.945, 4.922, 7.348], [3.027, 9.705, 7.347], [8.545, 3.33, 7.345], [7.624, 8.11, 7.346], [2.818, 1.662, 7.879], [1.898, 6.442, 7.879], [7.417, 0.07, 7.879], [6.498, 4.849, 7.878], [5.578, 9.631, 7.878], [-1.781, 3.255, 7.877], [-2.703, 8.033, 7.878], [-0.484, 2.552, 8.519], [-1.406, 7.331, 8.523], [4.115, 0.959, 8.523], [3.195, 5.739, 8.524], [2.274, 10.519, 8.524], [7.795, 4.146, 8.521], [6.875, 8.926, 8.522], [0.485, 3.678, 9.15], [-0.44, 8.46, 9.152], [5.081, 2.086, 9.155], [4.162, 6.867, 9.151], [9.678, 0.493, 9.158], [8.762, 5.273, 9.151], [-5.036, 10.053, 9.152], [-2.718, 11.103, 9.719], [2.798, 4.736, 9.723], [1.877, 9.511, 9.719], [7.398, 3.14, 9.719], [6.478, 7.922, 9.72], [-0.878, 1.544, 9.714], [-1.8, 6.325, 9.72], [-3.912, 10.212, 10.293], [1.605, 3.838, 10.293], [0.681, 8.621, 10.294], [6.205, 2.248, 10.295], [5.282, 7.032, 10.295], [10.807, 0.653, 10.293], [-2.995, 5.434, 10.294], [0.299, 1.628, 2.0], [-0.621, 6.408, 2.0], [4.898, 0.035, 2.0], [3.978, 4.815, 2.0], [3.058, 9.595, 2.0], [8.578, 3.222, 2.0], [7.658, 8.001, 2.0], [-1.658, 3.46, 2.441], [-2.578, 8.24, 2.441], [2.942, 1.867, 2.441], [2.022, 6.647, 2.441], [7.541, 0.274, 2.441], [6.621, 5.054, 2.441], [5.701, 9.833, 2.441], [0.004, 0.703, 2.009], [-0.916, 5.483, 2.009], [-1.836, 10.263, 2.009], [3.683, 3.89, 2.009], [2.764, 8.669, 2.009], [8.283, 2.296, 2.009], [7.363, 7.076, 2.009], [10.314, 3.192, 2.192], [-3.484, 7.972, 2.192], [2.035, 1.599, 2.192], [1.115, 6.379, 2.192], [6.634, 0.006, 2.192], [5.714, 4.786, 2.192], [4.794, 9.565, 2.192], [-4.538, 10.847, 11.584], [0.972, 4.467, 11.584], [0.054, 9.257, 11.584], [5.58, 2.885, 11.585], [4.649, 7.672, 11.58], [10.189, 1.291, 11.586], [9.255, 6.073, 11.582], [2.189, 2.429, 10.705], [1.259, 7.211, 10.71], [6.785, 0.839, 10.71], [5.861, 5.624, 10.716], [4.947, 10.395, 10.705], [10.459, 4.023, 10.71], [-3.336, 8.8, 10.706]], "held_atoms": [0, 1, 2, 3, 4, 5, 6, 7, 8, 9, 10, 11, 12, 13, 14, 15, 16, 17, 18, 19, 20, 21, 22, 23, 24, 25, 26, 27, 91, 92, 93, 94, 95, 96, 97, 98, 99, 100, 101, 102, 103, 104, 105, 106, 107, 108, 109, 110, 111, 112, 113, 114, 115, 116, 117, 118], "kicked_atoms": [119], "direction_of_the_kick": [0, 0, 1], "moves_of_over_0.2_Å_by_the_end_of_the_trial_at_8.681_eV": {"O 51": [-0.02, -0.15, 0.24], "O 55": [0.18, 0.28, 0.22], "Si 69": [-0.02, 0.09, 0.2], "O 76": [-0.26, 0.09, 0.51], "O 77": [-0.15, 0.17, 0.27], "Si 84": [-0.07, 0.07, 0.33], "F 119": [0.68, -0.67, 3.28], "F 132": [-0.06, 0.13, 0.52]}}, "run_times": ["r²SCAN relaxation in VASP (133 atoms): 615 s on 32 vCPUs (AMD EPYC).", "single point in VASP (r²SCAN), 9 runs (132 to 133 atoms): 94 to 962 s each on 32 vCPUs (AMD EPYC, Intel Xeon).", "single points of a free atom or molecule in VASP, in several spin states (r²SCAN), 2 runs (1 atoms): 45 to 84 s each on 16 vCPUs (AMD EPYC).", "a leg of a r²SCAN trajectory in VASP, 5 runs (133 atoms): 866 to 4,706 s each on 32 vCPUs (AMD EPYC).", "single points in VASP (r²SCAN, r²SCAN+rVV10, PBEsol, RPBE), 2 runs (132 to 133 atoms): 180 to 233 s each on 32 vCPUs (AMD EPYC, Intel Xeon).", "single points of a free atom or molecule in VASP, in several spin states (r²SCAN, r²SCAN+rVV10, PBEsol, RPBE) (1 atoms): 59 s on 16 vCPUs (AMD EPYC).", "r²SCAN single point in VASP, with Bader's charges by critic2 (133 atoms): 224 s on 32 vCPUs (AMD EPYC).", "single points in VASP (r²SCAN, HSE06), 2 runs (132 to 133 atoms): 617 to 1,099 s each on 32 vCPUs (AMD EPYC).", "single points of a free atom or molecule in VASP, in several spin states (r²SCAN, HSE06) (1 atoms): 47 s on 16 vCPUs (AMD EPYC)."]}